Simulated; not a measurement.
{"formula": "LiGaH3", "space_group": "P2_1/c", "property": "spin–orbit splittings at the band edges", "method": {"name": "r²SCAN with spin–orbit coupling", "program": "dft", "known_error": "In our tests on 11 semiconductors with no atom heavier than tellurium, r²SCAN's split-off energies were typically 5% under the measured ones (in Carrier and Wei, arXiv:cond-mat/0403409), while its gaps are usually too narrow, and its spin splittings have had only one test against measurement (Sakano et al., arXiv:1205.3005)."}, "notes": ["The bands, and so the gap, were made self-consistent with spin–orbit coupling, with no atom moved.", "The crystal has an inversion, which with time reversal keeps every level twofold, so no band's spins are split.", "Coordinates of k are in the reciprocal axes of the conventional cell.", "The remaining notes are on the crystal's structure and ground state.", "The gap in r²SCAN is typically 20 to 30% too narrow, by our tests."], "structure": {"cell": {"a": 5.75, "b": 4.677, "c": 9.037, "beta": 105.1}, "sites": [["Li", "4e", 0.1566, 0.0696, 0.1733], ["Ga", "4e", 0.3316, 0.6228, 0.4163], ["H", "4e", 0.1315, 0.7293, 0.5009], ["H", "4e", 0.1536, 0.0688, 0.7838], ["H", "4e", 0.3996, 0.6092, 0.8281]], "relaxed_in": "r²SCAN", "starting_structure": "a calculated one from the Alexandria database"}, "values": {"r²SCAN_gap_without_the_coupling_eV": 3.53, "r²SCAN_gap_with_the_coupling_eV": 3.53, "valence_top_at": "zone-boundary point k = (0.5, 0, 0)", "conduction_bottom_at": "near k = (0, 0.46, 0)", "valence_spin_splitting_meV": 0, "valence_spin_splitting_coefficient_α_eV_Å": 0, "conduction_spin_splitting_meV": 0, "conduction_spin_splitting_coefficient_α_eV_Å": 0}, "ground_state": {"method": "r²SCAN", "program": "dft", "energy_above_hull_meV_per_atom": 20, "magnetic_order": "none"}, "notes_on_the_results": {"notes": ["Without the coupling, neither edge is a threefold level that lies clear of the other bands, so no split-off energy is given."]}, "run_times": {"this_property": ["r²SCAN+SOC single point with band energies (20 atoms, 40 k-points, with a search for the band edges over many further k-points): 9 s on 16 vCPUs (Intel Xeon)."]}}